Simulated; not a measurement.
{"formula": "Ba12Cl5F19", "space_group": "P-62m", "property": "band gap", "method": {"name": "HSE06, without phonons or spin–orbit coupling, but for the values that name the coupling", "program": "dft"}, "values": {"band_gap_eV": 7.45, "gap_type": "direct", "valence_top_at": "Γ", "conduction_bottom_at": "Γ", "least_direct_gap_eV": 7.45, "band_gap_with_spin_orbit_eV": 7.4}, "structure": {"cell": {"a": 14.08, "c": 4.266}, "sites": [["Ba", "3f", 0.178, 0, 0], ["Ba", "3f", 0.6267, 0, 0], ["Ba", "6k", 0.1662, 0.4755, 0.5], ["Cl", "2c", "1/3", "2/3", 0], ["Cl", "3g", 0.8113, 0, 0.5], ["F", "1a", 0, 0, 0], ["F", "3f", 0.4386, 0, 0], ["F", "3g", 0.2797, 0, 0.5], ["F", "6j", 0.1823, 0.3759, 0], ["F", "6k", 0.1256, 0.6382, 0.5]], "relaxed_in": "r²SCAN", "starting_structure": "a calculated one from the Materials Project"}, "ground_state": {"method": "r²SCAN", "program": "dft", "energy_above_hull_meV_per_atom": 5, "band_gap_eV": 6.56, "magnetic_order": "none"}, "notes_on_the_results": {"notes": ["The valence bands are as high at K, to within 0.01 eV.", "The gap with spin–orbit coupling is HSE06's, less the 0.05 eV that the coupling takes from the gap in r²SCAN on this structure."], "on_the_method": {"known_error": "In our tests on 19 halides to which it gave over 6 eV, HSE06 was 2 eV narrower than the measured gap on average."}}, "run_times": {"this_property": ["HSE06 single point with band energies (36 atoms, 20 k-points, bands at 4 k-points): 51 s on 32 vCPUs (AMD EPYC).", "r²SCAN+SOC single point with band energies (36 atoms, 24 k-points, with a search for the band edges over many further k-points): 3.2 min on 16 vCPUs (AMD EPYC).", "Together these used 79 vCPU-minutes.", "Of these, the runs added for a study of the band edges with spin–orbit coupling (methods run: r²SCAN+SOC) used 51 vCPU-minutes.", "A calculation may also rest on runs that weren't added for it."]}}